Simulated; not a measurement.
{"formula": "VBO3", "space_group": "R-3c", "property": "relaxed structure and ground state", "method": {"name": "PBEsol", "program": "dft", "in_general": "The crystal is relaxed with density functional theory in a plane-wave PAW code, using PBEsol, a GGA functional, with spin. DFT starts from a learned potential's guess (PET-MAD or PET-OMat) where that lies near the starting structure, and from the starting structure too where the guess goes far. A few collinear magnetic orders are tried wherever a moment survives, and the relaxation keeps the starting symmetry unless such an order lowers it. All this is at 0 K, for perfectly ordered crystals, without zero-point energy, spin–orbit coupling, a Hubbard U or long-range dispersion forces.", "caveats": ["The ground state's runs didn't search the filling of the open d or f shell, so a state of lower energy, perhaps with a gap, may have been missed."]}, "values": {"volume_Å3_per_atom": 8.77, "density_g_per_cm3": 4.16, "formation_energy_eV_per_atom": -2.362, "band_gap_eV": 0.0, "magnetic_order": "ferromagnetic", "net_spin_moment_μB_per_formula_unit": 2.0, "largest_atomic_spin_moment_μB": 1.55}, "structure": {"cell": {"a": 4.596, "c": 14.384}, "sites": [["V", "6b", 0, 0, 0], ["B", "6a", 0, 0, 0.25], ["O", "18e", 0.301, 0, 0.25]], "relaxed_in": "PBEsol", "starting_structure": "a measured one from the Crystallography Open Database", "before_relaxation": {"space_group": "R-3c", "cell": {"a": 4.62, "c": 14.509}, "sites": [["V", "6b", 0, 0, 0], ["B", "6a", 0, 0, 0.25], ["O", "18e", 0.3003, 0, 0.25]]}}, "measured": ["Measured at an unlisted temperature: a = 4.620 Å and c = 14.509 Å (Huppertz and Haberer, Zeitschrift für Naturforschung B 63, 713, 2008; COD 7209472). That crystal was made under high pressure. The relaxed volume is 1.9% smaller. In the measured cell, the relaxed fractional coordinates put every atom within 0.01 Å of its measured place."], "notes_on_the_results": {"notes": ["Relaxed VBO₃: space group R-3c, 10 atoms in the primitive cell, 8.77 Å³ per atom, 4.16 g/cm³", "Neighbours: V has 6 O at 2.01 Å [VO₆ octahedron]. B has 3 O at 1.38 Å. O has 1 B at 1.38 Å and 2 V at 2.01 Å. The shortest V–V distance is 3.58 Å.", "Formation energy: −2.362 eV per atom, from bcc V (space group Im-3m), α-rhombohedral B (space group R-3m) and O₂ molecules.", "Magnetism: ferromagnetic, with a net moment of 2.00 μB per formula unit (μ₀M = 0.532 T). The moments within atomic spheres, whose radii are about 0.4 of each atom's shortest bond and so grow with it, are V 1.55 μB.", "This is the lowest state found from eight collinear starts. On the structure relaxed from parallel spins, rougher runs with fewer k-points give the states these energies in meV per V, by the share of V–V pairs that are opposed: parallel, 0; 1/6 at 3.58 Å and 1/3 at 4.60 Å, +26; 1/3 at 3.58 Å and 2/3 at 4.60 Å, +55; half at 3.58 Å and 2/3 at 4.60 Å, +70; all at 3.58 Å and none at 4.60 Å, +147. With each relaxed and with the full k-points, the best other state of short period lies 52 meV per V higher. An order that turns over less often, as with two layers up and two down, or unevenly, as with one spin in four, lies closer to parallel spins, at +25 meV per V with the full k-points, but isn't counted as the best other state. The list leaves out further states, from +72 up.", "The V ions lie on a symmetry axis with their d level partly filled, and no run started from a Jahn–Teller distortion that alternates from ion to ion. So PBEsol could have missed a gap that needs such a distortion, or an order of the orbitals or charges.", "Band gap (PBEsol): none, so it is a metal. The density of states at the Fermi level, averaged over about 0.1 eV, is 0.36 per eV per atom. Its spin polarisation is 100%, in favour of the majority spin. It is a half-metal: the minority spin has a gap of 3.98 eV, with the Fermi level 2.89 eV above the gap's lower edge."]}, "run_times": {"this_calculation": ["The learned potential PET-OMat, first guess at the structure, which DFT may not use (10 atoms): 8 s on 4 vCPUs (AMD EPYC).", "PBEsol single point, 10 runs: from 3 s (10 atoms, 200 k-points, light settings) to 25 s (20 atoms, 100 k-points, spin-polarised, light settings) on 4 vCPUs, summing to 2.0 min.", "PBEsol single point, 4 runs (spin-polarised): from 9 s (10 atoms, 1,600 k-points) to 30 s (40 atoms, 400 k-points) on 16 vCPUs, summing to 74 s.", "PBEsol relaxation, 3 runs (spin-polarised): from 10 s (10 atoms, 448 k-points, 6 steps) to 25 s (40 atoms, 112 k-points, 5 steps) on 16 vCPUs, summing to 48 s.", "PBEsol single point with band energies, 2 runs (10 atoms, 1,600 k-points, spin-polarised): 8 s (bands at 8 k-points) and 11 s (bands at 264 k-points) on 16 vCPUs (Intel Xeon).", "Together these used 46 vCPU-minutes."]}}